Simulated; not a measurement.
{"formula": "Ba3Pb(SO4)4", "space_group": "Pm", "property": "spin–orbit splittings at the band edges", "method": {"name": "r²SCAN with spin–orbit coupling", "program": "dft", "known_error": "In our tests on 11 semiconductors with no atom heavier than tellurium, r²SCAN's split-off energies were typically 5% under the measured ones (in Carrier and Wei, arXiv:cond-mat/0403409), while its gaps are usually too narrow, and its spin splittings have had only one test against measurement (Sakano et al., arXiv:1205.3005)."}, "notes": ["The bands, and so the gap, were made self-consistent with spin–orbit coupling, with no atom moved.", "Coordinates of k are in the reciprocal axes of the conventional cell.", "The remaining notes are on the crystal's structure and ground state.", "The gap in r²SCAN is typically 20 to 30% too narrow, by our tests.", "With spin–orbit coupling a gap in r²SCAN is usually too narrow, so it needn't be nearer the real one than the gap without."], "values": {"r²SCAN_gap_without_the_coupling_eV": 5.57, "r²SCAN_gap_with_the_coupling_eV": 4.59, "valence_top_at": "zone-boundary point k = (0, 0.5, 0)", "conduction_bottom_at": "near k = (0.5, 0.08, −0.33)", "valence_spin_splitting_meV": 0, "valence_spin_splitting_coefficient_α_eV_Å": "under 0.05", "conduction_spin_splitting_meV": 37, "conduction_spin_splitting_coefficient_α_eV_Å": 0.19}, "structure": {"cell": {"a": 7.12, "b": 5.447, "c": 8.781, "beta": 90.29}, "sites": [["Ba", "1a", 0, 0, 0], ["Ba", "1a", 0.1798, 0, 0.4975], ["Ba", "1b", 0.4993, 0.5, 0.8649], ["Pb", "1b", 0.6783, 0.5, 0.3672], ["S", "1a", 0.5274, 0, 0.1206], ["S", "1a", 0.6541, 0, 0.6073], ["S", "1b", 0.0288, 0.5, 0.744], ["S", "1b", 0.1503, 0.5, 0.2449], ["O", "1a", 0.4, 0, 0.9864], ["O", "1a", 0.4244, 0, 0.2638], ["O", "1a", 0.7437, 0, 0.7582], ["O", "1a", 0.7905, 0, 0.4813], ["O", "1b", 0.2313, 0.5, 0.0912], ["O", "1b", 0.2968, 0.5, 0.3656], ["O", "1b", 0.8879, 0.5, 0.8672], ["O", "1b", 0.9429, 0.5, 0.5916], ["O", "2c", 0.0285, 0.2799, 0.264], ["O", "2c", 0.1511, 0.2794, 0.762], ["O", "2c", 0.5321, 0.2224, 0.5917], ["O", "2c", 0.6504, 0.2221, 0.1115]], "relaxed_in": "r²SCAN", "starting_structure": "a calculated one from the Materials Project"}, "ground_state": {"method": "r²SCAN", "program": "dft", "energy_above_hull_meV_per_atom": 3, "magnetic_order": "none"}, "notes_on_the_results": {"notes": ["Without the coupling, the conduction edge at the zone-boundary point k = (0.5, 0.5, 0) has three levels within 1.28 eV. With it, the second pair of levels there lies 1.72 eV higher than the first, and the third 2.49 eV higher. The closest fit to one threefold level has a split-off energy of 1.90 eV. That doesn't count as a value, since levels so far apart may be unrelated, and fit by chance.", "Without the coupling, the valence edge isn't a threefold level that lies clear of the other bands, so it gets no split-off energy.", "Spins at the valence edge: the band's two branches lie within 1 meV of each other. Near the zone-boundary point k = (0, 0.5, 0) they have no splitting that is linear in k, or one with a coefficient under 0.05 eV Å. The fit gives about 0.015, which is too small to be resolved here.", "Spins at the conduction edge: the band's two branches lie 37 meV apart. The edge lies 0.153 Å⁻¹ from the zone-boundary point k = (0.5, 0, −0.5), where time reversal makes them meet, and 7.5 meV lower than the band there. Near that point they part by 2αk, with a linear coefficient α of 0.19 eV Å along [0 1 0], 0.06 roughly along [1 0 2], and next to nothing at right angles to both. The edge's offset is partly in a direction with less splitting, and parts the levels only as 0.102 Å⁻¹ would at the largest α. The spins mix Rashba's pattern with Dresselhaus's. Their component along any one axis makes up at most 79% of their squared length, with each direction of k weighted by its splitting squared. Rashba's pattern makes up 71% of the spins' squared length, with the same weights."]}, "run_times": {"this_property": ["r²SCAN+SOC single point with band energies (24 atoms, 32 k-points, with a search for the band edges over many further k-points): 3.3 min on 16 vCPUs (Intel Xeon)."]}}